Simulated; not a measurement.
{"material": "amorphous Dy₂Mg₂O₅ on GaN", "family": "amorphous insulators on GaN and silicon carbide", "design": {"channel": "GaN", "host": "Dy", "guest": "Mg", "share": 0.5, "nitrogen": 0}, "what": "one cell of amorphous Dy₂Mg₂O₅", "formula": "Dy24Mg24O60", "method": "Quenched from the melt with the learned potential PET-MAD, which also gave the vibrations, and relaxed with its cell in r²SCAN (our DFT code). The gap with vibrations is from one snapshot, so its difference from the gap at rest is noisy. A gap is at Γ. It passes over one filled level for every 20 anions, and up to as many empty ones that are spread over fewer than ten atoms. The optical permittivity is from r²SCAN in VASP.", "check_against_measurements": {"summary": "Barriers for holes were compared with 18 photoemission values from three groups, mostly of simple oxides on GaN. A change of insulator within one group's values was 0.63 eV off, against 1.03 eV for predicting no change, but among the metal oxides alone it was hardly better than predicting no change. Barriers for electrons failed the same check (1.6 eV off, no better than no change), and oxynitrides, the interface's own dipole and the other properties are unchecked.", "properties": {"barrier for holes": {"bar": "missed, with an error in a change of 0.63 eV, where 0.5 was allowed and predicting no change gives 1.03", "least_change_taken_as_resolved": "0.65 eV"}}, "failed": {"barrier for electrons": "an error in a change of 1.63 eV, against a bar of 0.50 and 1.60 for predicting no change"}}, "known_limit": "Against 12 measured cases on GaN and SiC, ten of this method's conduction edges were within about 0.8 eV, as often high as low. MgO's was about 3 eV too low, and that of an oxide of Al and Ti 1.5 eV too high. So a change in the barrier for electrons between insulators was no better than predicting none. Where our DFT code holds a lanthanide's 4f shell in the core, it uses pslibrary's PAW files with an added f projector. That projector was set by agreement with VASP, so a repeat in VASP isn't wholly independent.", "caveats": ["The learned potential treated Dy as Y. DFT has Dy with its 4f shell in the core, so the edges leave out any 4f levels.", "By our own rule, a cell is partly crystallised if its cations' strongest Bragg peak is over half a perfect crystal's. Glassy ones have 0.15 to 0.4 of it, and some lie between.", "The hybrid's gaps of these glasses can miss those of real films by about 2 eV either way. Silica's is 9.9 eV against a measured 8.9 (Afanas'ev and Stesmans, 2000), and MgO's barriers on GaN are 2.3 eV for holes and 0.1 for electrons, against a measured 1.2 and 2.8 (Supardan and colleagues, 2019)."], "quench_ps": 14.4, "partly_crystallised": false, "density_g_cm3": 6.241, "optical_permittivity_zz": 3.507, "gap_ev": {"r2scan": 3.906, "hse06": 4.874, "dielectric_dependent_pbe0": 5.927, "dielectric_dependent_pbe0_with_vibrations": 5.656}, "cations": {"Dy": {"anions_around": 6.375, "median_bond_angstrom": 2.276}, "Mg": {"anions_around": 4.542, "median_bond_angstrom": 2.01}}, "largest_force_left_ev_angstrom": 0.025, "structure_from_learned_potential": {"lattice_angstrom": [[11.349, 0.0, 0.0], [0.0, 11.349, 0.0], [0.0, 0.0, 11.349]], "sites_fractional": [["O", 0.5247, 0.4723, 0.6584], ["O", 0.6203, 0.2254, 0.4308], ["O", 0.6836, 0.2217, 0.7065], ["Mg", 0.447, 0.2161, 0.4622], ["O", 0.2735, 0.2454, 0.0432], ["O", 0.3656, 0.2161, 0.6122], ["Mg", 0.4984, 0.9874, 0.8042], ["Mg", 0.2334, 0.7103, 0.6048], ["Dy", 0.7025, 0.5437, 0.6224], ["O", 0.7918, 0.3892, 0.0026], ["Dy", 0.5646, 0.1713, 0.0449], ["O", 0.8455, 0.9242, 0.022], ["O", 0.7331, 0.1525, 0.9479], ["Mg", 0.7144, 0.3074, 0.8679], ["Mg", 0.046, 0.0782, 0.83], ["O", 0.2835, 0.4811, 0.9956], ["Dy", 0.289, 0.0739, 0.9523], ["Mg", 0.2389, 0.9818, 0.4006], ["O", 0.4207, 0.7277, 0.9505], ["O", 0.5205, 0.7277, 0.6553], ["Dy", 0.9498, 0.7733, 0.6726], ["Dy", 0.3508, 0.6176, 0.1043], ["Dy", 0.8551, 0.1016, 0.0927], ["Mg", 0.7644, 0.1599, 0.3434], ["O", 0.904, 0.2261, 0.2406], ["O", 0.2946, 0.864, 0.5392], ["Dy", 0.0596, 0.2067, 0.368], ["O", 0.3951, 0.0763, 0.3741], ["O", 0.2001, 0.5398, 0.2061], ["O", 0.1689, 0.9256, 0.0039], ["Dy", 0.1507, 0.5441, 0.8636], ["O", 0.7608, 0.9387, 0.6544], ["O", 0.781, 0.7162, 0.6094], ["O", 0.5005, 0.0037, 0.6298], ["Mg", 0.7787, 0.8456, 0.4759], ["O", 0.8528, 0.4618, 0.5235], ["Dy", 0.0336, 0.607, 0.15], ["O", 0.7045, 0.9875, 0.4048], ["O", 0.3348, 0.9359, 0.8141], ["Dy", 0.5562, 0.9747, 0.2758], ["O", 0.6339, 0.9035, 0.8582], ["O", 0.5135, 0.3116, 0.1697], ["O", 0.9774, 0.6579, 0.8316], ["Mg", 0.5873, 0.3696, 0.3282], ["Dy", 0.8704, 0.3001, 0.6396], ["Dy", 0.5944, 0.6691, 0.2843], ["Dy", 0.2535, 0.4662, 0.3718], ["O", 0.9515, 0.8861, 0.5054], ["O", 0.3157, 0.6041, 0.5028], ["O", 0.987, 0.5699, 0.3381], ["Mg", 0.2697, 0.8011, 0.9016], ["O", 0.2045, 0.825, 0.3178], ["Dy", 0.4475, 0.6077, 0.7811], ["Mg", 0.969, 0.0466, 0.5692], ["O", 0.4572, 0.1441, 0.8705], ["O", 0.881, 0.1715, 0.4827], ["Mg", 0.0141, 0.5138, 0.5039], ["Mg", 0.9791, 0.3204, 0.9323], ["O", 0.4202, 0.3762, 0.405], ["O", 0.9305, 0.1344, 0.7177], ["Mg", 0.147, 0.9157, 0.1783], ["Mg", 0.6208, 0.4349, 0.0871], ["Dy", 0.824, 0.5597, 0.9039], ["Dy", 0.7991, 0.0134, 0.8307], ["O", 0.9819, 0.9158, 0.8034], ["O", 0.19, 0.3104, 0.2713], ["O", 0.4283, 0.0494, 0.1144], ["O", 0.5001, 0.8164, 0.3849], ["O", 0.627, 0.541, 0.4354], ["Mg", 0.4698, 0.8515, 0.5507], ["O", 0.9875, 0.1566, 0.9677], ["Dy", 0.6059, 0.7604, 0.9925], ["Mg", 0.8191, 0.8039, 0.1728], ["O", 0.5509, 0.3564, 0.9247], ["O", 0.0695, 0.6711, 0.5582], ["Mg", 0.3735, 0.3499, 0.9476], ["O", 0.8592, 0.6735, 0.0567], ["O", 0.196, 0.1369, 0.7837], ["O", 0.7868, 0.4286, 0.7612], ["Mg", 0.4673, 0.5203, 0.4997], ["Mg", 0.6661, 0.7954, 0.7207], ["O", 0.5603, 0.5962, 0.0979], ["O", 0.1391, 0.0843, 0.5188], ["Dy", 0.2955, 0.033, 0.6483], ["O", 0.7983, 0.729, 0.3396], ["Mg", 0.8068, 0.5439, 0.3699], ["O", 0.6832, 0.1048, 0.1904], ["O", 0.7294, 0.4479, 0.2412], ["O", 0.0006, 0.8144, 0.1879], ["O", 0.0202, 0.4328, 0.0596], ["O", 0.6652, 0.6491, 0.8364], ["Dy", 0.9986, 0.8153, 0.9703], ["Dy", 0.3306, 0.1857, 0.2226], ["Mg", 0.3402, 0.7389, 0.3833], ["Dy", 0.1944, 0.3029, 0.677], ["O", 0.163, 0.0675, 0.2626], ["Dy", 0.0238, 0.7648, 0.3807], ["O", 0.1552, 0.6864, 0.0067], ["Mg", 0.1832, 0.3851, 0.1121], ["O", 0.4088, 0.613, 0.2877], ["O", 0.115, 0.3726, 0.5057], ["O", 0.6398, 0.8282, 0.1692], ["Mg", 0.8647, 0.3769, 0.1597], ["Dy", 0.6658, 0.0837, 0.5672], ["O", 0.0486, 0.3845, 0.7859], ["Dy", 0.494, 0.2942, 0.7333], ["O", 0.2585, 0.6738, 0.7699], ["O", 0.3232, 0.4012, 0.7812]]}, "structure_after_r2scan": {"lattice_angstrom": [[11.156, -0.127, 0.083], [-0.127, 11.307, 0.143], [0.083, 0.143, 11.486]], "sites_fractional": [["O", 0.5253, 0.4711, 0.6607], ["O", 0.6199, 0.2262, 0.4294], ["O", 0.6867, 0.2211, 0.7074], ["Mg", 0.445, 0.2134, 0.4621], ["O", 0.2741, 0.2451, 0.0433], ["O", 0.3668, 0.2175, 0.6131], ["Mg", 0.4976, 0.9842, 0.8012], ["Mg", 0.2343, 0.7043, 0.6069], ["Dy", 0.7044, 0.5449, 0.6206], ["O", 0.7921, 0.3859, 0.003], ["Dy", 0.5629, 0.1722, 0.0459], ["O", 0.8413, 0.9221, 0.0192], ["O", 0.7344, 0.1522, 0.9495], ["Mg", 0.7142, 0.308, 0.8679], ["Mg", 0.0477, 0.0822, 0.8301], ["O", 0.2901, 0.4867, 0.9936], ["Dy", 0.2894, 0.0742, 0.9524], ["Mg", 0.2336, 0.9789, 0.4041], ["O", 0.4274, 0.7324, 0.949], ["O", 0.5196, 0.7279, 0.6575], ["Dy", 0.9526, 0.7781, 0.6704], ["Dy", 0.3519, 0.623, 0.1027], ["Dy", 0.8549, 0.0975, 0.0924], ["Mg", 0.7627, 0.1608, 0.3409], ["O", 0.9057, 0.2229, 0.2395], ["O", 0.2912, 0.8623, 0.5407], ["Dy", 0.058, 0.2043, 0.3718], ["O", 0.3934, 0.0741, 0.375], ["O", 0.1989, 0.5364, 0.1995], ["O", 0.1671, 0.9263, 0.0068], ["Dy", 0.1499, 0.5428, 0.8671], ["O", 0.7714, 0.9446, 0.6531], ["O", 0.7817, 0.7203, 0.6098], ["O", 0.5012, 0.0041, 0.6281], ["Mg", 0.7786, 0.8466, 0.4729], ["O", 0.8509, 0.4637, 0.5219], ["Dy", 0.0334, 0.6087, 0.1487], ["O", 0.7026, 0.9879, 0.4043], ["O", 0.3297, 0.9372, 0.8125], ["Dy", 0.5533, 0.9738, 0.2774], ["O", 0.6357, 0.903, 0.8534], ["O", 0.5118, 0.3093, 0.1719], ["O", 0.9794, 0.6614, 0.8318], ["Mg", 0.5861, 0.3703, 0.3285], ["Dy", 0.8735, 0.3041, 0.64], ["Dy", 0.5917, 0.6687, 0.2855], ["Dy", 0.2535, 0.4676, 0.3663], ["O", 0.954, 0.8881, 0.5008], ["O", 0.3123, 0.5986, 0.5037], ["O", 0.9915, 0.5692, 0.3376], ["Mg", 0.2726, 0.7984, 0.8994], ["O", 0.2045, 0.824, 0.3173], ["Dy", 0.4521, 0.604, 0.7875], ["Mg", 0.9622, 0.0456, 0.574], ["O", 0.4638, 0.1388, 0.8714], ["O", 0.8742, 0.1715, 0.4863], ["Mg", 0.0164, 0.514, 0.5025], ["Mg", 0.9754, 0.3215, 0.9323], ["O", 0.4179, 0.375, 0.4051], ["O", 0.9358, 0.14, 0.7179], ["Mg", 0.1476, 0.9175, 0.1793], ["Mg", 0.6197, 0.4354, 0.0885], ["Dy", 0.8239, 0.5599, 0.9023], ["Dy", 0.8005, 0.0175, 0.8308], ["O", 0.9841, 0.9187, 0.8027], ["O", 0.1902, 0.31, 0.2709], ["O", 0.4234, 0.0474, 0.1165], ["O", 0.5015, 0.8124, 0.3887], ["O", 0.6261, 0.5398, 0.4349], ["Mg", 0.4688, 0.8515, 0.5516], ["O", 0.9885, 0.1571, 0.9664], ["Dy", 0.6154, 0.7622, 0.9936], ["Mg", 0.8192, 0.8018, 0.1723], ["O", 0.5507, 0.3575, 0.9247], ["O", 0.0668, 0.6716, 0.5582], ["Mg", 0.3726, 0.3535, 0.9463], ["O", 0.8529, 0.6733, 0.0544], ["O", 0.2011, 0.1402, 0.7847], ["O", 0.7882, 0.4314, 0.7603], ["Mg", 0.4644, 0.5134, 0.5052], ["Mg", 0.6671, 0.7973, 0.7196], ["O", 0.5604, 0.5965, 0.1006], ["O", 0.1373, 0.0842, 0.5219], ["Dy", 0.2926, 0.0329, 0.6472], ["O", 0.8008, 0.729, 0.3403], ["Mg", 0.8068, 0.5417, 0.3683], ["O", 0.6811, 0.1066, 0.1898], ["O", 0.732, 0.4471, 0.2404], ["O", 0.0002, 0.8125, 0.1853], ["O", 0.0218, 0.4365, 0.053], ["O", 0.6658, 0.6497, 0.8378], ["Dy", 0.9987, 0.8162, 0.9683], ["Dy", 0.3291, 0.1847, 0.223], ["Mg", 0.338, 0.7378, 0.386], ["Dy", 0.1943, 0.3045, 0.6779], ["O", 0.1581, 0.0661, 0.2674], ["Dy", 0.0202, 0.7632, 0.3793], ["O", 0.1565, 0.6874, 0.0052], ["Mg", 0.1831, 0.3841, 0.111], ["O", 0.402, 0.6142, 0.2873], ["O", 0.1103, 0.3689, 0.506], ["O", 0.6381, 0.8293, 0.1712], ["Mg", 0.8648, 0.3734, 0.1585], ["Dy", 0.672, 0.0876, 0.5652], ["O", 0.0478, 0.3867, 0.7858], ["Dy", 0.4947, 0.2901, 0.7345], ["O", 0.2628, 0.6703, 0.7709], ["O", 0.3237, 0.3994, 0.7833]]}, "run_times": ["r²SCAN and HSE06 on the channel's crystal in our DFT code (4 atoms): 11 s on 16 vCPUs (Intel Xeon).", "melt, quench and vibrations of the glass with PET-MAD, 6 runs (108 atoms): 1,722 to 2,283 s each on 4 vCPUs (AMD EPYC).", "r²SCAN relaxation of the glass in our DFT code, 6 runs (108 atoms): 106 to 347 s each on 16 vCPUs (AMD EPYC, Intel Xeon).", "levels of the glass in our DFT code, once with HSE06 and twice with dielectric-dependent PBE0, 6 runs (108 atoms): 247 to 714 s each on 16 vCPUs (AMD EPYC, Intel Xeon).", "melt and quench of the insulator on the channel with PET-MAD, 10 runs (294 atoms): 1,310 to 3,561 s each on 16 vCPUs (AMD EPYC).", "r²SCAN relaxation of the stack in our DFT code, 10 runs (384 atoms): 302 to 1,383 s each on 16 vCPUs (AMD EPYC, Intel Xeon)."]}